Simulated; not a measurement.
{"formula": "YbMnF7", "space_group": "P2_1", "property": "refractive index and optical absorption", "method": {"name": "r²SCAN+U by independent particles, moved to HSE06's gap, without excitons, local fields, phonons or spin–orbit coupling", "program": "dft", "known_error": "We have no test on compounds of ytterbium, and in our tests on 54 other crystals with direct gaps over 1.2 eV, it missed the refractive index measured below the gap by 3% on average."}, "notes": ["Spin–orbit coupling, which is left out, splits a partly filled f shell, and may change the gap and this spectrum markedly.", "The onsets share the error of HSE06's gap. In our tests on 44 magnetic insulators of 3d metals, HSE06 missed the measured gap, mostly an edge of absorption, by 0.7 eV on average, and was usually too wide.", "Coordinates of k are in the reciprocal axes of the conventional cell.", "The remaining notes are on the crystal's structure and ground state.", "r²SCAN binds trivalent Yb too weakly, by about 0.6 eV for each Yb atom beyond its usual error, and divalent YbCl₂ by 0.4, in our tests against measurement. It also puts Yb's filled 4f levels too high, which narrows the gap of a compound of divalent Yb or closes it.", "Beside the open 4f shell of trivalent Ce, Eu or Yb, the gap in r²SCAN+U usually opens at the 4f levels, and was 4 to 8 times too narrow in our tests on five oxides.", "With spin–orbit coupling a gap in r²SCAN+U is usually too narrow, so it needn't be nearer the real one than the gap without.", "r²SCAN+U can choose the wrong magnetic order, or give one to a crystal that really has none."], "caution": "Some of these results are doubtful; see the notes after them.", "values": {"refractive_index_at_long_wavelengths": 1.57, "electronic_permittivity": 2.45, "refractive_index_at_589_nm": 1.58, "refractive_index_at_589_nm_by_polarisation": {"at 6° from a": 1.57, "along b": 1.58, "nearly perpendicular to the ab plane": 1.59}, "birefringence_at_long_wavelengths": 0.026, "birefringence_at_589_nm": 0.027, "abbe_number": 58, "onset_of_direct_absorption_at_1_per_μm_eV": 4.76, "onset_above_band_gap_eV": 0.05, "onset_of_direct_absorption_at_10_per_μm_eV": 6.16, "direct_absorption_at_589_nm_per_μm": 0, "efficiency_of_an_ideal_solar_cell_0.5_μm_thick_by_direct_absorption_percent": 0.0}, "structure": {"cell": {"a": 5.696, "b": 5.347, "c": 7.865, "beta": 103.94}, "sites": [["Yb", "2a", 0.1541, 0, 0.1933], ["Mn", "2a", 0.3167, 0.9856, 0.7244], ["F", "2a", 0.0704, 0.3175, 0.0241], ["F", "2a", 0.1188, 0.2543, 0.708], ["F", "2a", 0.0593, 0.7774, 0.6893], ["F", "2a", 0.2842, 0.9932, 0.4892], ["F", "2a", 0.3617, 0.9676, 0.9572], ["F", "2a", 0.4951, 0.2113, 0.2683], ["F", "2a", 0.4148, 0.6826, 0.2482]], "relaxed_in": "r²SCAN+U (U = 1.7 eV on Mn)", "starting_structure": "a guess, made by putting other elements into another crystal's structure, and relaxing or resizing it with learned potentials"}, "ground_state": {"method": "r²SCAN+U", "program": "dft", "energy_above_hull_meV_per_atom": 0, "magnetic_order": "ferrimagnetic", "kind_of_order_is_decided_in_this_method": false}, "notes_on_the_results": {"notes": ["The shift to HSE06's gap, of 3.61 eV, is probably set by d or f levels. It would then be false for the other transitions, and this spectrum far from the real one.", "Every transition is moved up by 3.61 eV, which makes the least direct gap 4.76 eV, as in HSE06. The band gap in HSE06 is 4.71 eV, and without phonons nothing is absorbed between the two.", "The transition across r²SCAN+U's least direct gap, at the zone-boundary point k = (0.5, 0, 0), is forbidden or nearly so: its Kane energy 2|p|²/m is under 0.01 eV. No transition at that point up to 3.0 eV higher has a mean Kane energy of 1 eV.", "Some polarisation reaches 1 per μm at 4.76 eV, but from 5.01 to 5.56 eV none does, and only at 5.58 eV do they all. The first polarisation lies along b and the last perpendicular to the bc plane, 90° apart. In between, the strongest absorption falls back to 0.00 per μm, at 5.15 eV.", "Up to 12 eV, the mean ε₂, smoothed by 0.1 eV, has peaks of 0.54 at 6.3 eV, 0.69 at 7.3 eV, 3.0 at 9.0 eV and 3.5 at 10.3 eV.", "The shift exceeds the gap that it corrects, so the strength of the absorption near the edge is uncertain. Where that absorption is strong, the index is uncertain too, even at long wavelengths. In a magnet one shift for all transitions is crude, and those within an ion's own shell, which colour many such crystals, are missing. r²SCAN+U misplaces the f levels of Yb, so the transitions from or to them are unreliable.", "A weaker band lies below the main absorption, and the onset at 1 per μm may be either's.", "The remaining notes are on the crystal's structure and ground state.", "The crystal's relaxation moved far from the starting structure.", "The magnetic order is undecided, since the lowest states are too close to rank with confidence.", "The gap depends on the order: in r²SCAN+U and on the same k-points, another state, with opposed spins and no net moment, has a gap that is 0.10 eV wider."]}, "run_times": {"this_property": ["HSE06 single point with band energies (18 atoms, 36 k-points, bands at 6 k-points, spin-polarised): 11 min on 16 vCPUs (AMD EPYC).", "r²SCAN+U single point with independent-particle optics, 2 runs (18 atoms, 192 k-points, spin-polarised): 6.0 min (1 k-point for the optics, 44 empty bands) and 17 min (72 empty bands, k·p interpolation between the k-points) on 16 vCPUs (AMD EPYC).", "Together these used 9.0 vCPU-hours."]}}